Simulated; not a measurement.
{"formula": "Nb2V2C3", "space_group": "C2/m", "property": "Bader charges", "method": {"name": "r²SCAN, with Bader's analysis of the density", "program": "our DFT code", "known_error": "In our tests on over 100 crystals, our DFT code's and VASP's mean charges of an element differed by 0.01 e in the median, and by about 0.3 e at most, in perchlorates, where our DFT code's match a calculation with all the electrons."}, "notes": ["Sites are numbered by element in the order of the structure's list, and are given only where an element's atoms differ by 0.05 e or more.", "A Bader charge is not an oxidation state: in a salt it's usually smaller, and in an alloy it also counts how the atoms share the space.", "Our own script averages the atoms' charges, and gives any maximum of the density on a bond between two like atoms of a non-metal or metalloid to those atoms.", "Electrons between the atoms, as in an electride, count as an atom's unless the density has a maximum there."], "structure": {"cell": {"a": 10.388, "b": 3.073, "c": 5.219, "beta": 106.64}, "sites": [["Nb", "4i", 0.3832, 0, 0.1432], ["V", "4i", 0.1475, 0, 0.3489], ["C", "2a", 0, 0, 0], ["C", "4i", 0.2477, 0, 0.7442]], "relaxed_in": "r²SCAN", "starting_structure": "a calculated one from the Alexandria database"}, "values": {"mean_charges_e": {"Nb": 1.56, "V": 1.23, "C": -1.86}, "charges_of_unlike_sites_e": {"C1": -1.91, "C2": -1.83}, "mean_basin_volumes_Å3": {"Nb": 12.9, "V": 10.0, "C": 11.3}}, "ground_state": {"method": "r²SCAN", "program": "our DFT code", "energy_above_hull_meV_per_atom": 5, "magnetic_order": "none"}, "run_times": {"this_property": ["Our DFT code, r²SCAN single point with Bader charges (7 atoms, 1,152 k-points): 9 s on 16 vCPUs (AMD EPYC)."]}}